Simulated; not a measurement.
{"formula": "AgMnVCl6", "space_group": "P-31c", "property": "relaxed structure and formation energy", "method": {"name": "r²SCAN+U (U = 1.7 eV on Mn and 1 eV on V)", "program": "dft", "known_error": "On oxides and halides with a U in our tests, it missed measured formation enthalpies by 0.03 eV per atom and volumes by 1% on average. Its competing phases and elements may have used any of our builds. Put on one zero, their energies agreed within 0.13 meV per atom in nine of ten, but about one magnetic run in fifty ended in another state."}, "notes": ["A learned potential took the relaxation's first steps, and DFT finished it. No distortion of lower symmetry was looked for, except any that an order of spins or orbitals brings, so the crystal may be unstable against one.", "The hull is built from a list of measured and predicted phases of these elements, in the same method. Most of those were relaxed by a learned potential and then loosely by DFT, which in a few left the potential's cell as it was.", "The energies of the metals with a U, and of O₂, F₂ and Cl₂, each have a shift that is fitted to measured formation enthalpies.", "The formation energy is relative to fcc Ag, Mn's fitted energy, V's fitted energy and Cl₂'s fitted energy.", "Our list of phases has no other structure of this formula, so none was compared.", "In our tests on five chlorides and bromides, the gap in r²SCAN with a U was up to 1.5 eV too narrow.", "r²SCAN+U can choose the wrong magnetic order, or give one to a crystal that really has none."], "caution": "Some of these results are doubtful; see the notes after them.", "values": {"formation_energy_eV_per_atom": -1.342, "energy_above_hull_meV_per_atom": 7, "band_gap_eV": 0.88, "gap_is_direct": true, "least_direct_gap_eV": 0.88, "density_g_per_cm3": 3.43, "volume_Å3_per_atom": 22.95, "magnetic_order": "ferromagnetic", "kind_of_order_is_decided_in_this_method": false, "net_moment_μB_per_formula_unit": 7.0, "dimensions_of_bonding": 3, "is_polar": false, "nearest_neighbours_Å": {"V–Cl": 2.4, "Mn–Cl": 2.54, "Ag–Cl": 2.76}, "neighbours": {"Ag": "6 Cl at 2.76 Å [AgCl₆ octahedron]", "Mn": "6 Cl at 2.54 Å [MnCl₆ octahedron, angles 81 to 94°]", "V": "6 Cl at 2.40 Å [VCl₆ octahedron]", "Cl": "1 V at 2.40 Å, 1 Mn at 2.54 Å and 1 Ag at 2.76 Å"}, "shortest_distances_of_other_pairs_Å": {"Mn–V": 3.67}, "lowest_mixture_of_other_formulas": [{"formula": "VCl3", "space_group": "P-1", "share_of_atoms": 0.444, "formation_energy_eV_per_atom": -1.493, "structure_is_from": "the Materials Project"}, {"formula": "MnCl2", "space_group": "R-3m", "share_of_atoms": 0.333, "formation_energy_eV_per_atom": -1.637, "structure_is_from": "the Materials Project"}, {"formula": "AgCl", "space_group": "Fm-3m", "share_of_atoms": 0.222, "formation_energy_eV_per_atom": -0.63, "structure_is_from": "the Materials Project"}], "energy_above_that_mixture_meV_per_atom": 7}, "structure": {"cell": {"a": 6.351, "c": 11.826}, "sites": [["Ag", "2b", 0, 0, 0], ["Mn", "2c", "1/3", "2/3", 0.25], ["V", "2d", "2/3", "1/3", 0.25], ["Cl", "12i", 0.0164, 0.3633, 0.634]], "relaxed_in": "r²SCAN+U (U = 1.7 eV on Mn and 1 eV on V)", "before_relaxation": {"source": "a calculated one from the Alexandria database", "space_group": "P-31c", "cell": {"a": 6.336, "c": 11.983}, "sites": [["Ag", "2b", 0, 0, 0], ["Mn", "2c", "1/3", "2/3", 0.25], ["V", "2d", "2/3", "1/3", 0.25], ["Cl", "12i", 0.0132, 0.3657, 0.6352]]}}, "notes_on_the_results": {"notes": ["Through its 6 Cl, Ag shares corners with 6 Mn and 6 V. Through its 6 Cl, Mn shares edges with 3 V, and corners with 6 Ag. Through its 6 Cl, V shares edges with 3 Mn, and corners with 6 Ag.", "The magnetic order is undecided, since the lowest states are too close to rank with confidence.", "The gap depends on the order: in r²SCAN+U and on the same k-points, another state, with opposed spins and no net moment, has a gap that is 0.13 eV wider.", "Occupations of the d shells' natural orbitals, out of 1 for each spin, with U = 1.7 eV on Mn and 1 eV on V: Mn, majority 1.00 × 3, 0.99 × 2 and minority 0.09 × 2, 0.02 × 3; V, majority 0.99 × 2, 0.29 × 2, 0.14 and minority 0.23 × 2, 0.08, 0.07 × 2.", "The electrons with a U may settle in several states, and this is the lowest that a search found in this cell.", "The band gap is direct, at Γ. Both edges of the gap belong to the majority spin."]}, "run_times": {"relaxation_and_ground_state": ["The learned potential PET-OMat, first guess at the structure, which DFT may not use (18 atoms): 9 s on 4 vCPUs (Intel Xeon).", "r²SCAN+U single point (18 atoms, 32 k-points, spin-polarised): 91 s on 4 vCPUs (Intel Xeon).", "r²SCAN+U search for the lowest filling of the orbitals, 2 runs (18 atoms, 12 k-points, spin-polarised, light settings): 37 to 59 s each on 4 vCPUs.", "r²SCAN+U single point, 10 runs (18 atoms, spin-polarised): from 11 s to 47 s (both of those: 48 k-points, light settings) on 4 vCPUs, summing to 4.0 min.", "r²SCAN+U single point, 11 runs (spin-polarised): from 14 s to 54 s (both of those: 36 atoms, 32 k-points, light settings) on 16 vCPUs (Intel Xeon), summing to 6.7 min.", "r²SCAN+U relaxation (18 atoms, 75 k-points, spin-polarised, 6 steps): 28 s on 16 vCPUs (Intel Xeon).", "r²SCAN+U single point with band energies, 2 runs (18 atoms, 144 k-points, spin-polarised): 12 s (bands at 3 k-points) and 37 s (bands at 54 k-points) on 16 vCPUs.", "Together these used 2.6 vCPU-hours."]}}